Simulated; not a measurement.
{"formula": "Mg3PtAl3Sn2", "space_group": "P-62m", "property": "plasma frequency and Fermi velocity", "method": {"name": "r²SCAN", "program": "The DFT code and BoltzTraP2 26.3.1", "known_error": "In our tests on 28 metals, its plasma frequencies missed the measured ones by 13% in the median and were mostly too high, most of all in the magnets Fe and FeSn, at 1.7 and 2.6 times the measured."}, "notes": ["BoltzTraP2 interpolated the bands from 108 irreducible k-points. The sums over the Fermi surface are at 300 K, without spin–orbit coupling. The plasma frequency is Drude's, unscreened. All electrons are taken to have one mean free path λ, which isn't calculated. Correlations that make electrons heavier are left out.", "The remaining notes are on the crystal's structure and ground state.", "r²SCAN puts grey tin, the reference for Sn, about 0.1 eV per atom too far below white tin, the metal (against the real difference in Mehl et al., arXiv:2010.07168). So a metal's formation energy can be about 0.1 eV too high for each Sn atom, as our fit to measured intermetallics also finds, with a wide scatter. That changes its energy above the hull only where elemental Sn is a competing phase."], "values": {"plasma_frequency_eV": 4.4, "rms_fermi_velocity_1e5_m_per_s": 9.98, "resistivity_times_mean_free_path_1e-16_ohm_m2": 26.5, "lowest_plasma_frequency_eV": 3.32, "highest_plasma_frequency_eV": 5.99, "resistivity_times_mean_free_path_along_best_axis_1e-16_ohm_m2": 15.0, "resistivity_times_mean_free_path_along_worst_axis_1e-16_ohm_m2": 43.0}, "structure": {"cell": {"a": 7.142, "c": 4.057}, "sites": [["Mg", "3f", 0.3743, 0, 0], ["Pt", "1a", 0, 0, 0], ["Al", "3g", 0.7721, 0, 0.5], ["Sn", "2d", "1/3", "2/3", 0.5]], "relaxed_in": "r²SCAN", "starting_structure": "a calculated one from the Alexandria database"}, "ground_state": {"method": "r²SCAN", "program": "dft", "energy_above_hull_meV_per_atom": 49, "magnetic_order": "none"}, "notes_on_the_results": {"notes": ["The plasma frequency is 3.32 eV in the ab plane and 5.99 along c, with a root mean square of 4.40. On their own k-mesh, these sums have 0.15 states per eV and atom at the Fermi level.", "The resistivity times λ is 43.0 × 10⁻¹⁶ Ω m² in the ab plane and 15.0 along c, with a harmonic mean of 26.5."]}, "run_times": {"this_property": ["r²SCAN single point with band energies, 2 runs (9 atoms, 360 k-points): 26 s (bands at 56 k-points) and 26 s (bands at 108 k-points) on 4 vCPUs (AMD EPYC).", "r²SCAN single point with band energies (9 atoms, 360 k-points, bands at 320 k-points): 12 s on 16 vCPUs (AMD EPYC).", "BoltzTraP2, band interpolation and Boltzmann transport, 2 runs (9 atoms, 6 bands): 11 s (56 irreducible k-points) and 13 s (108 irreducible k-points) on 4 vCPUs (AMD EPYC).", "Together these used 8.3 vCPU-minutes."]}}